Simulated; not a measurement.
{"formula": "Cu2O", "space_group": "Cmcm", "property": "core-level binding energy in X-ray photoemission", "of": {"line": "O 1s"}, "method": {"name": "HSE06 without the valence electrons' spin–orbit coupling, with a core electron taken out of one atom in a supercell of 48 atoms, and the valence electrons relaxed (ΔSCF)", "program": "dft", "known_error": "In our tests without moments, this calculation in HSE06 missed 25 measured lines of B to Ti by 0.45 eV on average, mostly on the low side."}, "notes": ["The hole leaves the supercell charged. The DFT code adds 0.31 eV for its periodic images, with the electrons' permittivity of 7.7 to 7.9 that it gives in r²SCAN.", "Counted from the valence band's top, an energy tells as much of that top as of the atom's charge, and a spectrum that is counted from the Fermi level would lie higher.", "The energies are the calculation's own, with no measured line to set their scale. In the supercell, the DFT code's search for a lower state of the electrons was off. Satellites, vibrations and surfaces are left out.", "The remaining notes are on the crystal's structure and ground state.", "r²SCAN binds monovalent Cu in oxides too weakly against divalent Cu and the metal, by about 0.1 eV for each Cu atom in our test against measurement. So it makes Cu₂O unstable against CuO and Cu, though the real one is stable.", "r²SCAN puts Cu's and Ag's filled d levels too high, so such a compound's gap is typically 0.8 to 1.5 eV too narrow, and can close."], "caution": "The crystal's structure or ground state is in some doubt; see the notes after the results.", "structure": {"cell": {"a": 3.692, "b": 7.215, "c": 5.888}, "sites": [["Cu", "4a", 0, 0, 0], ["Cu", "4c", 0, 0.311, 0.25], ["O", "4c", 0, 0.8437, 0.25]], "relaxed_in": "r²SCAN", "starting_structure": "a calculated one from the Open Quantum Materials Database"}, "values": {"binding_energy_from_the_valence_band_top_eV": 529.39, "counted_from": "the valence band's top"}, "ground_state": {"method": "r²SCAN", "program": "dft", "energy_above_hull_meV_per_atom": 120, "magnetic_order": "none"}, "notes_on_the_results": {"notes": ["The same calculation in plain r²SCAN gives 530.83 eV. Part of that difference is the core's own, and alike in all of the element's crystals.", "The remaining notes are on the crystal's structure and ground state.", "Another structure of this formula, a measured one (COD 9007497) in space group Pn-3m, lies 93 meV per atom below the crystal."]}, "run_times": {"this_property": ["HSE06 single point (6 atoms, 128 k-points): 9 s on 16 vCPUs (AMD EPYC).", "r²SCAN DFPT permittivity and Born charges with their ground state (6 atoms, 400 k-points, further k-points of its own for the field's response): 16 s on 16 vCPUs (AMD EPYC).", "pydefect, image-charge correction: 2 s on 4 vCPUs (AMD EPYC).", "HSE06 ΔSCF core-level binding energy from a ground state and a spin-polarised core-hole run (48 atoms, 16 k-points): 21 min on 32 vCPUs (AMD EPYC).", "r²SCAN single point (6 atoms, 128 k-points): 5 s on 4 vCPUs (AMD EPYC).", "r²SCAN ΔSCF core-level binding energy from a ground state and a spin-polarised core-hole run (48 atoms, 16 k-points): 2.0 min on 16 vCPUs (AMD EPYC).", "Together these used 12 vCPU-hours."]}}